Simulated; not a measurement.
{"formula": "Sr6AgAu2N", "space_group": "P2_1/c", "property": "Bader charges", "method": {"name": "r²SCAN, with Bader's analysis of the density", "program": "our DFT code", "known_error": "In our tests on over 100 crystals, our DFT code's and VASP's mean charges of an element differed by 0.01 e in the median, and by about 0.3 e at most, in perchlorates, where our DFT code's match a calculation with all the electrons."}, "notes": ["A Bader charge is not an oxidation state: in a salt it's usually smaller, and in an alloy it also counts how the atoms share the space.", "Our own script averages the atoms' charges, and gives any maximum of the density on a bond between two like atoms of a non-metal or metalloid to those atoms.", "Electrons between the atoms, as in an electride, count as an atom's unless the density has a maximum there.", "The values leave out spin–orbit coupling."], "values": {"mean_charges_e": {"Sr": 1.27, "Ag": -1.56, "Au": -1.98, "N": -2.07}, "mean_basin_volumes_Å3": {"Sr": 23.6, "Ag": 46.8, "Au": 52.9, "N": 23.2}}, "structure": {"cell": {"a": 7.393, "b": 8.086, "c": 12.578, "beta": 122.4}, "sites": [["Sr", "4e", 0.1508, 0.1619, 0.4431], ["Sr", "4e", 0.2837, 0.7109, 0.4323], ["Sr", "4e", 0.4114, 0.0425, 0.2733], ["Ag", "2a", 0, 0, 0], ["Au", "4e", 0.1942, 0.1042, 0.7371], ["N", "2d", 0.5, 0, 0.5]], "relaxed_in": "r²SCAN", "starting_structure": "a calculated one from the Alexandria database"}, "ground_state": {"method": "r²SCAN", "program": "our DFT code", "energy_above_hull_meV_per_atom": 69, "magnetic_order": "none"}, "run_times": {"this_property": ["Our DFT code, r²SCAN single point with Bader charges (20 atoms, 144 k-points): 55 s on 16 vCPUs (Intel Xeon)."]}}